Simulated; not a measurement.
{"material": "amorphous SiO₂/largely crystalline HfO₂ with an oxide layer of 50% Ge and 50% Sr, at 3.6×10¹⁴ cations/cm²", "family": "thinner and thicker dipole layers between amorphous silica and largely crystalline hafnia", "design": {"dopant": "Sr", "codopant": "Ge", "share": 50, "cations": 4}, "added_cations_1e14_per_cm2": {"Ge": 1.81, "Sr": 1.81}, "method": "Learned potentials made this structure. NEP89 quenched the two films, and PET-MAD relaxed them, and then, with every mass set to 25 u, melted the middle of the stack at 5000 K, held it at 3200 K for 4.5 ps, cooled it to 1400 K in 9 ps and then to 100 K, and relaxed it. r²SCAN at 500 eV (PAW, Γ point, dipole correction) then relaxed it for up to 12 steps, towards 0.12 eV/Å. Atoms tagged 0 stayed where the potentials put them, and those tagged 2 moved as one body. The undoped stacks' and crystalline oxides' values were calculated beforehand in the DFT code, with the same PAW files. A threshold shift is the vacuum step of a blank, which is the same stack with a layer of HfO₂, less this stack's. The blank's layer has as many cations as this one. What HSE06 adds to the blank is taken from a blank with eight. No cell was tested for whether bonds still join the silica to the hafnia.", "check_against_measurements": "At this dose the method failed its check. With La, Al and Y, mean shifts from the blank were 0.165 V off, where predicting no shift gives 0.166, though the three came out in the measured order. From the stack with no layer, which wasn't the check's zero, they were 0.05 V off. The measured values were interpolated or scaled from other doses, and the other elements and quantities are unchecked at this one. No measured shift was compared for Ge. Measured with Sr alone, in other stacks: the most negative of five caps of unknown dose (Kirsch et al., Applied Physics Letters, 2008), whose shifts were 0.25 to 0.6 V in size (Sivasubramani et al., VLSI Symposium 2007).", "limits": "There is no silicon channel, gate metal or fixed charge, and the layer was put at the interface by hand. The potentials have no explicit long-range electrostatics. PET-MAD's energies favour large dipoles more than r²SCAN's do, so it probably exaggerates differences between layers. The slab's free faces can set its gap. The melt's height is fixed by an assumed volume for each oxide, which the added thickness mostly repeats.", "note": "This is one small glass. Its step scatters from glass to glass by 0.6 to 1.2 V, depending on the layer, so only the mean of many is a prediction. A state's shares are as the DFT code divides it among the atoms, and another division would give other shares.", "zero_of_the_shifts": "The blank only adds HfO₂ to HfO₂, which should shift nothing, yet its vacuum step lies 0.21 ± 0.05 V from that of the stack with no layer, for an unknown cause. So the zero of these shifts is unsure by about that much, and those from the blank were mostly more negative than the measured ones.", "threshold_shift_of_all_cells_V": {"mean": -0.44, "standard_error": 0.072, "cells": 128, "mean_from_the_stack_with_no_layer": -0.226}, "r2SCAN": {"vacuum_step_hafnia_less_silica_eV": -1.361, "slab_gap_eV": 3.983, "highest_filled_state_shares": {"Si": 0.02, "O": 0.94, "Hf": 0.02, "Ge": 0.0, "Sr": 0.02}, "lowest_empty_state_shares": {"Si": 0.02, "O": 0.51, "Hf": 0.29, "Ge": 0.16, "Sr": 0.02}, "threshold_shift_V": -0.198, "largest_force_left_eV_per_angstrom": 0.058, "dopants": {"Ge": {"effective_coordination_number": 3.94, "oxygen_bond_angstrom": 1.759, "share_of_its_oxygens_on_Si": 0.43, "share_of_its_oxygens_on_Hf": 0.57}, "Sr": {"effective_coordination_number": 5.53, "oxygen_bond_angstrom": 2.562, "share_of_its_oxygens_on_Si": 0.58, "share_of_its_oxygens_on_Hf": 0.5}}, "Si_O_Si_bridges": 45, "oxygens_on_one_Si": 7, "O_O_bonds": 0}, "structure_from_the_learned_potentials": {"cell_angstrom": [10.5, 10.5, 28.0], "elements": "Si O Si O Si O Si Si O O O Si O Si O O O Si O O O O Si O Si O O O O Si O O O O O O Si Si Si Si Si O O O O O Si O O O O O O O O O Si O O O Si Si O O O Si O Si O O Si Si O O Hf Hf O O Hf O Hf O O O O Hf Hf O Hf O Hf O O Hf O O O O O Hf O Hf O O O O Hf O O O O Hf O O Hf O O Hf Hf O O Hf O Hf Hf O Hf O O O Hf O O O Hf O O O O O O Hf Hf O Ge Sr O Ge O O O Sr O O", "tags": "0101000011111101111111011001100100101110100001111000001000010100110100101212211221211221122211122111212111112212111122111222121212212212221212221111111111", "positions_angstrom": [[3.743, 9.258, 7.388], [4.878, 3.529, 11.162], [0.996, 9.025, 6.546], [3.874, 1.192, 10.922], [5.669, 6.847, 7.554], [3.729, 0.395, 7.601], [1.188, 6.043, 6.227], [9.689, 3.949, 5.996], [8.402, 6.847, 13.809], [3.158, 9.602, 14.551], [9.121, 1.795, 12.852], [8.725, 1.315, 9.514], [1.561, 7.503, 10.389], [1.336, 4.025, 11.023], [6.398, 7.084, 8.979], [8.989, 4.772, 12.231], [1.51, 6.056, 16.759], [3.601, 8.506, 13.429], [0.32, 4.731, 10.018], [8.682, 0.206, 10.762], [9.028, 6.448, 16.831], [0.426, 3.206, 12.05], [3.985, 4.706, 6.348], [7.002, 0.206, 13.053], [2.852, 0.049, 11.502], [5.349, 4.508, 5.423], [6.988, 3.467, 7.256], [9.01, 2.711, 10.3], [3.293, 1.857, 14.417], [10.188, 5.199, 8.661], [9.614, 4.097, 7.623], [9.176, 9.812, 13.539], [8.946, 6.193, 8.946], [3.477, 3.138, 6.587], [2.045, 5.26, 11.864], [4.702, 2.614, 8.669], [6.305, 4.266, 11.463], [8.979, 6.38, 12.359], [3.985, 2.633, 10.155], [4.295, 1.884, 7.284], [9.119, 3.137, 11.911], [2.595, 9.152, 6.239], [4.532, 5.652, 7.599], [8.241, 4.316, 5.29], [0.747, 9.041, 8.157], [2.477, 3.242, 10.168], [1.511, 6.823, 11.858], [8.037, 7.038, 11.2], [10.486, 6.911, 12.306], [8.18, 1.117, 6.252], [0.695, 7.567, 5.88], [9.844, 1.242, 8.261], [0.072, 10.287, 6.058], [0.232, 5.026, 5.409], [1.814, 10.108, 10.347], [2.716, 5.594, 5.823], [6.854, 4.629, 6.105], [5.634, 1.477, 6.472], [7.288, 1.22, 8.663], [7.227, 3.132, 12.114], [9.772, 1.103, 6.61], [8.535, 0.32, 12.435], [5.046, 8.304, 7.051], [3.22, 8.6, 8.781], [6.929, 4.894, 10.132], [7.582, 6.341, 9.799], [6.85, 6.189, 6.615], [1.754, 8.786, 9.421], [0.929, 5.877, 7.838], [10.278, 2.436, 5.812], [2.357, 0.56, 14.324], [7.044, 1.832, 7.167], [6.457, 1.105, 15.619], [3.047, 3.093, 20.697], [5.427, 1.504, 17.309], [1.798, 6.585, 22.283], [5.901, 4.84, 22.707], [4.856, 7.597, 13.957], [2.998, 9.979, 18.62], [0.651, 4.836, 22.71], [1.798, 3.088, 22.283], [6.515, 3.454, 17.592], [8.296, 3.087, 20.698], [7.015, 1.101, 18.519], [4.065, 3.037, 16.974], [9.71, 8.336, 21.179], [7.048, 3.088, 22.284], [1.101, 0.719, 15.337], [2.72, 3.095, 18.524], [0.654, 8.336, 22.704], [4.46, 8.34, 21.179], [5.575, 10.089, 20.894], [4.076, 4.816, 18.838], [5.136, 4.878, 17.02], [9.134, 4.862, 18.949], [0.653, 1.338, 22.706], [8.295, 6.591, 20.697], [4.295, 8.321, 19.09], [4.504, 10.101, 17.199], [5.467, 8.215, 17.332], [3.094, 4.841, 22.655], [8.155, 6.807, 18.625], [0.324, 6.584, 20.894], [4.385, 4.843, 14.936], [4.175, 1.442, 19.067], [1.831, 8.444, 18.345], [8.433, 10.056, 18.571], [4.108, 6.74, 16.936], [0.326, 3.088, 20.893], [3.044, 10.087, 20.696], [9.07, 0.006, 16.656], [9.711, 4.836, 21.18], [1.339, 3.189, 16.843], [6.395, 6.269, 17.909], [0.088, 4.81, 17.283], [9.564, 1.292, 19.029], [8.345, 1.341, 22.655], [1.797, 10.086, 22.28], [0.216, 1.4, 16.969], [3.87, 9.383, 12.062], [7.022, 8.618, 18.566], [9.711, 1.338, 21.18], [5.902, 1.338, 22.709], [7.046, 6.589, 22.282], [8.141, 2.892, 18.597], [3.095, 8.338, 22.654], [2.598, 6.581, 18.372], [3.095, 1.34, 22.649], [9.482, 8.348, 19.061], [8.342, 4.839, 22.652], [4.46, 4.839, 21.18], [6.755, 8.675, 15.825], [8.346, 8.338, 22.655], [8.295, 10.09, 20.698], [7.739, 10.128, 15.006], [5.574, 3.088, 20.895], [3.045, 6.588, 20.697], [5.903, 8.341, 22.706], [9.363, 2.959, 17.069], [0.322, 10.087, 20.894], [2.403, 7.491, 13.02], [4.463, 1.338, 21.178], [7.049, 10.088, 22.284], [5.574, 6.59, 20.892], [5.455, 5.945, 14.106], [1.987, 4.02, 14.546], [1.478, 4.755, 18.901], [8.565, 5.839, 15.226], [6.763, 5.505, 15.316], [9.935, 4.768, 15.167], [1.724, 1.096, 18.278], [5.498, 1.95, 13.485], [1.911, 0.487, 12.736], [5.912, 5.456, 12.511]]}, "structure_after_r2SCAN": {"cell_angstrom": [10.5, 10.5, 28.0], "elements": "Si O Si O Si O Si Si O O O Si O Si O O O Si O O O O Si O Si O O O O Si O O O O O O Si Si Si Si Si O O O O O Si O O O O O O O O O Si O O O Si Si O O O Si O Si O O Si Si O O Hf Hf O O Hf O Hf O O O O Hf Hf O Hf O Hf O O Hf O O O O O Hf O Hf O O O O Hf O O O O Hf O O Hf O O Hf Hf O O Hf O Hf Hf O Hf O O O Hf O O O Hf O O O O O O Hf Hf O Ge Sr O Ge O O O Sr O O", "tags": "0101000011111101111111011001100100101110100001111000001000010100110100101212211221211221122211122111212111112212111122111222121212212212221212221111111111", "positions_angstrom": [[3.743, 9.258, 7.388], [4.884, 3.495, 11.143], [0.996, 9.025, 6.546], [3.859, 1.181, 10.885], [5.669, 6.847, 7.554], [3.729, 0.395, 7.601], [1.188, 6.043, 6.227], [9.689, 3.949, 5.996], [8.355, 6.876, 13.724], [3.152, 9.584, 14.46], [9.108, 1.766, 12.8], [8.73, 1.319, 9.493], [1.556, 7.488, 10.359], [1.322, 4.013, 11.01], [6.398, 7.084, 8.979], [8.978, 4.781, 12.168], [1.453, 5.973, 16.523], [3.58, 8.492, 13.338], [0.317, 4.724, 10.009], [8.74, 0.182, 10.69], [8.979, 6.422, 16.654], [0.413, 3.199, 12.04], [3.985, 4.706, 6.348], [7.009, 0.145, 12.884], [2.823, 0.038, 11.439], [5.349, 4.508, 5.423], [6.988, 3.467, 7.256], [8.994, 2.714, 10.278], [3.267, 1.816, 14.324], [10.188, 5.199, 8.661], [9.614, 4.097, 7.623], [9.186, 9.759, 13.432], [8.946, 6.193, 8.946], [3.477, 3.138, 6.587], [2.031, 5.253, 11.84], [4.702, 2.614, 8.669], [6.308, 4.255, 11.403], [8.957, 6.388, 12.297], [3.971, 2.629, 10.137], [4.295, 1.884, 7.284], [9.088, 3.132, 11.89], [2.595, 9.152, 6.239], [4.532, 5.652, 7.599], [8.241, 4.316, 5.29], [0.747, 9.041, 8.157], [2.469, 3.238, 10.159], [1.487, 6.811, 11.824], [8.009, 7.046, 11.155], [10.464, 6.915, 12.255], [8.18, 1.117, 6.252], [0.695, 7.567, 5.88], [9.844, 1.242, 8.261], [0.072, 10.287, 6.058], [0.232, 5.026, 5.409], [1.782, 10.12, 10.286], [2.716, 5.594, 5.823], [6.854, 4.629, 6.105], [5.634, 1.477, 6.472], [7.288, 1.22, 8.663], [7.226, 3.142, 12.098], [9.772, 1.103, 6.61], [8.563, 0.284, 12.345], [5.046, 8.304, 7.051], [3.22, 8.6, 8.781], [6.938, 4.855, 10.061], [7.573, 6.32, 9.775], [6.85, 6.189, 6.615], [1.75, 8.773, 9.406], [0.929, 5.877, 7.838], [10.278, 2.436, 5.812], [2.328, 0.524, 14.241], [7.044, 1.832, 7.167], [6.379, 1.021, 15.428], [2.924, 3.053, 20.47], [5.327, 1.47, 17.085], [1.675, 6.545, 22.057], [5.778, 4.799, 22.48], [4.846, 7.59, 13.823], [2.897, 9.938, 18.391], [0.528, 4.796, 22.483], [1.676, 3.047, 22.057], [6.417, 3.403, 17.364], [8.173, 3.046, 20.471], [6.908, 1.063, 18.294], [3.96, 3.013, 16.763], [9.587, 8.295, 20.952], [6.925, 3.048, 22.057], [1.072, 0.632, 15.245], [2.628, 3.056, 18.315], [0.531, 8.296, 22.477], [4.338, 8.299, 20.952], [5.452, 10.049, 20.667], [3.982, 4.785, 18.631], [5.048, 4.838, 16.82], [9.031, 4.815, 18.74], [0.53, 1.298, 22.48], [8.172, 6.55, 20.47], [4.173, 8.269, 18.866], [4.425, 10.061, 17.0], [5.373, 8.174, 17.128], [2.971, 4.801, 22.429], [8.053, 6.773, 18.417], [0.201, 6.544, 20.667], [4.325, 4.817, 14.738], [4.081, 1.408, 18.841], [1.735, 8.408, 18.086], [8.304, 10.008, 18.361], [4.027, 6.701, 16.708], [0.203, 3.048, 20.666], [2.922, 10.047, 20.469], [8.987, -0.037, 16.471], [9.588, 4.795, 20.954], [1.238, 3.132, 16.667], [6.302, 6.227, 17.705], [0.005, 4.765, 17.1], [9.454, 1.243, 18.811], [8.222, 1.301, 22.428], [1.674, 10.046, 22.054], [0.119, 1.354, 16.819], [3.838, 9.36, 11.966], [6.904, 8.57, 18.389], [9.588, 1.298, 20.953], [5.78, 1.297, 22.482], [6.924, 6.548, 22.056], [8.031, 2.85, 18.372], [2.972, 8.298, 22.427], [2.516, 6.556, 18.141], [2.972, 1.299, 22.422], [9.373, 8.317, 18.839], [8.219, 4.799, 22.425], [4.338, 4.799, 20.953], [6.713, 8.604, 15.663], [8.223, 8.298, 22.429], [8.172, 10.049, 20.471], [7.694, 10.056, 14.846], [5.452, 3.048, 20.668], [2.923, 6.548, 20.47], [5.781, 8.3, 22.48], [9.262, 2.909, 16.861], [0.199, 10.046, 20.667], [2.367, 7.488, 12.981], [4.34, 1.298, 20.951], [6.926, 10.048, 22.058], [5.451, 6.55, 20.666], [5.414, 5.93, 13.957], [1.951, 3.99, 14.419], [1.378, 4.731, 18.7], [8.499, 5.792, 15.075], [6.709, 5.45, 15.148], [9.845, 4.702, 14.992], [1.623, 1.065, 18.129], [5.441, 1.827, 13.285], [1.872, 0.46, 12.661], [5.905, 5.503, 12.362]]}, "run_times": ["melt and quench of 2 cells with the learned potential PET-MAD, 64 runs (154 atoms): 1,842 to 5,367 s each on 4 vCPUs (AMD EPYC, Intel Xeon).", "r²SCAN relaxation, 128 runs (154 atoms): 109 to 813 s each on 16 vCPUs (AMD EPYC, Intel Xeon).", "HSE06 single point, 4 runs (154 atoms): 447 to 645 s each on 16 vCPUs (AMD EPYC)."]}